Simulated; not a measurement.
{"formula": "ScZr3O", "space_group": "Pm-3m", "property": "electron–phonon coupling and superconductivity", "method": {"name": "Harmonic phonons and their coupling to the electrons by linear response in r²SCAN, without spin–orbit coupling, and then the isotropic Eliashberg equations, with an assumed μ* of 0.13, the conventional value (arXiv:cond-mat/9604124), which we take at the phonons' root mean square energy", "program": "dft", "known_error": "In our tests on 39 superconductors it gave 0.3 to 5.5 times the measured transition temperature, and typically 1.3 times, on 20 its λ was typically 1.5 times the value inferred from experiment, and a few metals that hardly superconduct, or don't, got transitions of up to 12 K."}, "notes": ["The mesh of phonons stands for a supercell 14 Å wide. The electrons' smearing of 0.4 eV, with which the phonons were calculated, can hide a weak charge-density wave. For the sums over the Fermi surface, the phonons and their coupling were interpolated onto a much denser mesh.", "Spin fluctuations are left out, and if they are strong here they would lower the transition, or remove it.", "Our own script gets the gap at 0 K, which is Δ and not 2Δ, from the isotropic transition by Mitrović's fit, the coherence length from that gap, and the penetration depth from λ and the plasma energy, as means over directions for a crystal without defects."], "values": {"electron_phonon_coupling_lambda": 0.8, "lambda_by_the_element_that_moves": {"Sc": 0.13, "Zr": 0.61, "O": 0.05}, "three_lowest_branches_share_of_lambda_percent": 26, "most_strongly_coupled_share_of_the_zone_that_gives_half_of_lambda_percent": 46, "superconducting_temperature_K": 7.0, "superconducting_temperature_at_other_mu_star_K": {"0.10": 8.9, "0.16": 5.2}, "superconducting_temperature_anisotropic_K": 8.1, "superconducting_temperature_by_mcmillans_formula_K": 7.4, "superconducting_temperature_by_allen_and_dynes_formula_K": 7.7, "superconducting_gap_meV": 1.1, "gap_spread_percent": 61, "london_penetration_depth_nm": 64, "coherence_length_nm": 37, "sommerfeld_coefficient_with_phonon_enhancement_mJ_per_K2_per_mol_of_formula_units": 22, "states_of_both_spins_at_fermi_level_per_eV_per_atom": 1.04, "plasma_energy_eV": 4.2, "root_mean_square_fermi_speed_1e6_m_per_s": 0.35, "coupling_weighted_logarithmic_mean_phonon_energy_meV": 17, "coupling_weighted_root_mean_square_phonon_energy_meV": 21, "lambda_times_mean_square_phonon_energy_meV2": 350, "phonon_energy_below_which_half_of_lambda_lies_meV": 17, "highest_phonon_energy_meV": 55}, "structure": {"cell": {"a": 4.55}, "sites": [["Sc", "1a", 0, 0, 0], ["Zr", "3c", 0, 0.5, 0.5], ["O", "1b", 0.5, 0.5, 0.5]], "relaxed_in": "r²SCAN", "starting_structure": "a calculated one from the Alexandria database"}, "ground_state": {"method": "r²SCAN", "program": "dft", "energy_above_hull_meV_per_atom": 147, "magnetic_order": "none"}, "notes_on_the_results": {"notes": ["The anisotropic transition temperature is from equations that let the gap vary over the Fermi surface, and follow the density of states away from the Fermi level. At a quarter of that temperature, the middle 90% of the states at the Fermi level have gaps of 0.76 to 1.51 meV, a spread of 61% of their mean.", "With an eighth of the points on the mesh for the Fermi surface, λ comes out 2% higher, and the transition 0.3 K higher. The full mesh's density of states is within 3% of the converged one. The phonons' own mesh wasn't refined. The phonons were calculated directly at none of the wavevectors that would double the primitive cell, so an instability there could be missed."]}, "run_times": {"this_property": ["r²SCAN single point, 2 runs (5 atoms): 4 s (11×11×11 k-mesh) and 6 s (5×5×5 k-mesh) on 4 vCPUs (Intel Xeon).", "r²SCAN relaxation (5 atoms, 500 k-points, 2 steps): 3 s on 4 vCPUs (AMD EPYC 9R45).", "r²SCAN DFPT electron–phonon coupling with its ground state, Boltzmann resistivity and Eliashberg equations (5 atoms, 9×9×9 k-mesh, 3×3×3 q-mesh, 22×22×22 fine k- and q-mesh): 3.4 min on 16 vCPUs (AMD EPYC).", "Together these used 55 vCPU-minutes."]}}